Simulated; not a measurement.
{"formula": "Cs2SrP2O7", "space_group": "C2/c", "property": "large polarons", "method": {"name": "r²SCAN, by Fröhlich's model and Feynman's solution of it, from the band masses, the Born charges and the vibrations at Γ", "program": "dft", "known_error": "In our tests on six simple semiconductors and halides, the electrons' coupling lay within 20% of the value that follows from measurements in five (listed by Devreese, arXiv:cond-mat/0004497) and was half of it in CuCl (whose measured phonon we took from memory), and holes, edges of d or f bands and compounds of Pb, Bi or Po weren't tested."}, "notes": ["Masses are in electron masses, at the polar phonons' energy from each band edge, and α is the Fröhlich coupling. The model leaves out short-range forces, which can trap a carrier whatever its α.", "The remaining notes are on the crystal's structure and ground state.", "The gap in r²SCAN is typically 20 to 30% too narrow, by our tests."], "caution": "Some of these results are doubtful; see the notes after them.", "values": {"electron_frohlich_coupling": 3.49, "electron_polaron_binding_meV": 140, "electron_polaron_mass_m_e": 1.0, "hole_frohlich_coupling": 14.1, "hole_polaron_binding_meV": null, "hole_polaron_mass_m_e": null, "mean_longitudinal_polar_phonon_meV": 38}, "structure": {"cell": {"a": 10.58, "b": 6.079, "c": 13.522, "beta": 106.37}, "sites": [["Cs", "8f", 0.144, 0.2737, 0.6666], ["Sr", "4c", 0.25, 0.25, 0], ["P", "8f", 0.0351, 0.232, 0.3676], ["O", "4e", 0, 0.3278, 0.25], ["O", "8f", 0.0975, 0.2096, 0.1099], ["O", "8f", 0.1059, 0.0132, 0.3699], ["O", "8f", 0.1208, 0.4145, 0.4281]], "relaxed_in": "r²SCAN", "starting_structure": "a measured one from the Crystallography Open Database"}, "ground_state": {"method": "r²SCAN", "program": "dft", "energy_above_hull_meV_per_atom": 0, "magnetic_order": "none"}, "notes_on_the_results": {"notes": ["ε∞ is 2.63 and ε₀ is 7.69, and 1/ε∞ − 1/ε₀, as a mean over directions, is 0.249. The longitudinal polar modes that screen most lie between 12 and 144 meV. One mean stands for them only roughly.", "Electrons, at Γ: the conductivity mass is 0.46, and α uses ⟨√m⟩² = 0.46. Summed over the polar modes, α is 3.49, and with a mean phonon of 38 meV the length √(ħ/2mω) is 14.7 Å. The polaron is bound by 140 meV, and its mass is 1.0.", "Holes, at Γ: the conductivity mass is 6.3, and α uses ⟨√m⟩² = 7.3. Summed over the polar modes, α is 14.09, and with a mean phonon of 38 meV the length √(ħ/2mω) is 3.7 Å. The polaron is bound by 905 meV, and its mass is 4700. By direction and band, the masses run from about 5.0 to 17 or more, so one mass stands for them only roughly. The polaron's binding and mass count as no value, since so strongly coupled a carrier may well trap itself and hop, which a large polaron's model doesn't describe.", "The lowest vibration at Γ, at 23 cm⁻¹, is too near zero to tell whether the crystal would distort."]}, "run_times": {"this_property": ["r²SCAN DFPT Γ-point phonons, permittivity and Born charges with their ground state (24 atoms, 30 k-points, further k-points of its own for the field's response): 36 s on 16 vCPUs (AMD EPYC).", "r²SCAN single point with band energies (24 atoms, 30 k-points, bands at 105 k-points): 17 s on 16 vCPUs (AMD EPYC).", "Together these used 14 vCPU-minutes."]}}